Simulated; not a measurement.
{"formula": "LaCo4Al", "space_group": "Cmmm", "property": "plasma frequency and Fermi velocity", "method": {"name": "r²SCAN", "program": "The DFT code and BoltzTraP2 26.3.1", "known_error": "In our tests on 28 metals, its plasma frequencies missed the measured ones by 13% in the median and were mostly too high, most of all in the magnets Fe and FeSn, at 1.7 and 2.6 times the measured."}, "notes": ["BoltzTraP2 interpolated the bands from 476 irreducible k-points. The sums over the Fermi surface are at 300 K, without spin–orbit coupling. The plasma frequency is Drude's, unscreened. All electrons are taken to have one mean free path λ, which isn't calculated. Correlations that make electrons heavier are left out.", "These are the figures of the magnetic order that is given, and can change much with that order.", "The remaining notes are on the crystal's structure and ground state.", "r²SCAN puts the magnetic metals Cr, Fe and Co too low in energy beside many of their compounds, so one that has been made can seem unstable, most of all where that element is among its competing phases.", "r²SCAN can give a metal moments that are too large, or that the real one lacks, and can choose the wrong order."], "caution": "The crystal's structure or ground state is in some doubt; see the notes after the results.", "values": {"plasma_frequency_eV": 3.07, "rms_fermi_velocity_1e5_m_per_s": 3.35, "resistivity_times_mean_free_path_1e-16_ohm_m2": 18.8, "lowest_plasma_frequency_eV": 2.01, "highest_plasma_frequency_eV": 3.51, "resistivity_times_mean_free_path_along_best_axis_1e-16_ohm_m2": 14.8, "resistivity_times_mean_free_path_along_worst_axis_1e-16_ohm_m2": 38.2}, "structure": {"cell": {"a": 5.076, "b": 9.222, "c": 3.975}, "sites": [["La", "2a", 0, 0, 0], ["Co", "4f", 0.25, 0.25, 0.5], ["Co", "4i", 0, 0.3068, 0], ["Al", "2c", 0.5, 0, 0.5]], "relaxed_in": "r²SCAN", "starting_structure": "a guess, made by putting other elements into another crystal's structure, and relaxing or resizing it with learned potentials"}, "ground_state": {"method": "r²SCAN", "program": "dft", "energy_above_hull_meV_per_atom": 71, "magnetic_order": "antiferromagnetic"}, "notes_on_the_results": {"notes": ["The plasma frequency is 3.51 eV along a, 3.46 along c and 2.01 along b, with a root mean square of 3.07. On their own k-mesh, these sums have 0.50 states per eV and atom at the Fermi level.", "The resistivity times λ is 14.8 × 10⁻¹⁶ Ω m² along a, 15.2 along c and 38.2 along b, with a harmonic mean of 18.8.", "The remaining notes are on the crystal's structure and ground state.", "Learned potentials relaxed some other structures of this formula and put them higher, and DFT didn't calculate them, so one may still be lower."]}, "run_times": {"this_property": ["r²SCAN single point with band energies, 6 runs (12 atoms, 480 k-points, spin-polarised): from 34 s (bands at 238 k-points) to 62 s (bands at 320 k-points) on 16 vCPUs (Intel Xeon), summing to 4.7 min.", "BoltzTraP2, band interpolation and Boltzmann transport, 3 runs (12 atoms): from 4 s (16 bands, 80 irreducible k-points) to 5 s (18 bands, 476 irreducible k-points) on 4 vCPUs (AMD EPYC), summing to 14 s.", "Together these used 76 vCPU-minutes."]}}